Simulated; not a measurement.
{"guest": "Si", "face": "Rh(111)", "about": "Si in place of Rh, from the face inwards. That bears on whether it gathers at the face of a growing film of Rh, or is buried in it. The face was cut from the crystal with a = 3.81 Å. In r²SCAN+rVV10 a thinner clean slab has a lower magnetic state, which isn't used.", "method": "Plane-wave PAW DFT in VASP 6.6.1, with its usual datasets at 450 eV. rev-vdW-DF2 made the structures, from the proposals of the learned potential PET-MAD. RPBE, BEEF-vdW and r²SCAN+rVV10 are single points on those, with all lengths scaled to each one's own lattice. The face is an ideal one, in a small cell with no other defect, and energies are electronic unless they say otherwise. The slab is Rh54, 10.9 Å thick with its lowest 18 atoms held, in a cell of 0.56 nm² by 24.5 Å. Its k-mesh is 3×3 for structures and 4×4 shifted for energies, which are extrapolated from a Gaussian smearing of 0.2 eV, and have a dipole correction. The slab's runs have no spin, and each state was tested for a magnet from one start in rev-vdW-DF2. Against rev-vdW-DF2's, lengths are +1.2% in RPBE, +1.2% in BEEF-vdW, -0.3% in r²SCAN+rVV10. The guest is counted from solid Si, and the atom that it replaces from solid Rh.", "search": "One Rh atom was replaced in each of 3 of its planes. At each site, PET-MAD relaxed 32 starts up to 1.5 Å off the site, and DFT the lowest one or two that stayed within 2.4 Å of it and left the other atoms on theirs. Any structure in which whole planes of the film had slid was set aside, even if lower, since these values are for the unfaulted film. The guest may be lower between the atoms, on top of the face, or where a neighbour has filled the site, none of which is sought here, and nor is any barrier.", "known_errors": ["Our check against measurements, mostly quoted ones, had only lone atoms in pure metals, with no halogen and only two on a lattice site. It added the interstitials' zero-point energies. For the deepest H's energy against the enthalpy of solution in the bulk, in 14 cases (H), rev-vdW-DF2 was off by a mean 0.11 eV (24% of their mean size), and by 21% in the changes between them, which met our mark. The first figure is 42% in RPBE, 52% in BEEF-vdW and 23% in r²SCAN+rVV10. For the face's state against the deepest, beside the enthalpy of segregation, in 15 cases (C, S, Si and H), rev-vdW-DF2 was off by a mean 0.29 eV (23% of their mean size), and by 56% in the changes between them, which missed our mark. The first figure is 25% in RPBE, 25% in BEEF-vdW and 30% in r²SCAN+rVV10. Those on a lattice site were off by 0.70 eV (50%) and 0.75 eV (79%), against measurements that we had marked beforehand as weak.", "In random samples, the differences between a case's states and tops moved by a mean 0.01 eV (1% of their mean size) and at most 0.10 eV, in 174 cases, with two more k-points each way in rev-vdW-DF2. Lone atoms' formation energies then moved by a mean 0.01 eV (1% of their mean size) and at most 0.14 eV, in 171 cases. The Bader charges' grid wasn't tested.", "Our DFT code, a second code with its own datasets, differed on the energies between states and tops by a mean 0.02 eV (1% of their mean size) and at most 0.14 eV, in 122 cases, and in r²SCAN+rVV10 by a mean 0.02 eV (1% of their mean size) and at most 0.15 eV, in 122 cases. It didn't repeat the formation energies.", "On lattice sites, a larger slab moved those differences in rev-vdW-DF2 by a mean 0.11 eV (13% of their mean size) and at most 0.53 eV, in 18 cases, and the formation energies by a mean 0.09 eV (5% of their mean size) and at most 0.59 eV, in 20 cases.", "Between the atoms, a larger slab moved those differences in rev-vdW-DF2 by a mean 0.08 eV (4% of their mean size) and at most 0.37 eV, in 9 cases, and the formation energies by a mean 0.05 eV (4% of their mean size) and at most 0.20 eV, in 9 cases.", "With three times the starts, on the same potential, 1 of 119 states and 1 of 15 tops were new or over 0.05 eV lower."], "sites": [{"site_under_the_outermost_atoms_Å": 0.0, "the_guest_lies": "in the site", "formation_energy_eV": {"rev-vdW-DF2": -1.8, "RPBE": -1.72, "BEEF-vdW": -1.71, "r²SCAN+rVV10": -1.93, "range": "0.22 eV, 12% of their mean size", "signs": "agree"}, "energy_over_that_at_4.3_Å_eV": {"rev-vdW-DF2": -0.67, "RPBE": -0.57, "BEEF-vdW": -0.55, "r²SCAN+rVV10": -0.69, "range": "0.14 eV, 23% of their mean size", "signs": "agree"}, "in_rev-vdW-DF2": {"move_off_the_site_Å": 0.13, "height_over_the_clean_face's_outermost_atoms_Å": -0.13, "nearest_neighbours_Å": {"Rh": [2.55, 2.55, 2.55, 2.66, 2.67, 2.67, 2.67, 2.67, 2.67]}, "bader_charge_e": 0.55, "largest_move_of_a_film_atom_Å": 0.03, "it_and_its_neighbours_Å": "Si 0.00 0.00 -0.13; Rh 1.34 0.77 -2.16; Rh 0.00 -1.55 -2.16; Rh -1.34 0.77 -2.16; Rh 2.66 -0.01 0.01; Rh 1.34 -2.30 0.01; Rh -2.66 -0.01 0.01; Rh -1.33 2.31 0.01; Rh 1.32 2.31 0.01; Rh -1.34 -2.30 0.01"}}, {"site_under_the_outermost_atoms_Å": 2.2, "the_guest_lies": "in the site", "formation_energy_eV": {"rev-vdW-DF2": -1.5, "RPBE": -1.53, "BEEF-vdW": -1.53, "r²SCAN+rVV10": -1.68, "range": "0.18 eV, 12% of their mean size", "signs": "agree"}, "energy_over_that_at_4.3_Å_eV": {"rev-vdW-DF2": -0.37, "RPBE": -0.38, "BEEF-vdW": -0.37, "r²SCAN+rVV10": -0.44, "range": "0.07 eV, 18% of their mean size", "signs": "agree"}, "in_rev-vdW-DF2": {"move_off_the_site_Å": 0.03, "height_over_the_clean_face's_outermost_atoms_Å": -2.12, "nearest_neighbours_Å": {"Rh": [2.57, 2.57, 2.58, 2.66, 2.66, 2.66, 2.66, 2.66, 2.66, 2.69, 2.69, 2.69]}, "bader_charge_e": 0.81, "largest_move_of_a_film_atom_Å": 0.06, "it_and_its_neighbours_Å": "Si 0.00 0.00 -2.12; Rh 1.31 -0.76 -0.04; Rh 0.00 1.52 -0.04; Rh -1.31 -0.76 -0.04; Rh 1.33 2.30 -2.17; Rh 2.66 0.00 -2.17; Rh -1.33 2.30 -2.17; Rh 1.33 -2.30 -2.17; Rh -1.33 -2.30 -2.17; Rh -2.66 0.00 -2.17; Rh 1.33 0.77 -4.33; Rh -1.33 0.77 -4.33; Rh 0.00 -1.54 -4.33"}}, {"site_under_the_outermost_atoms_Å": 4.3, "the_guest_lies": "in the site", "formation_energy_eV": {"rev-vdW-DF2": -1.13, "RPBE": -1.15, "BEEF-vdW": -1.16, "r²SCAN+rVV10": -1.24, "range": "0.11 eV, 9% of their mean size", "signs": "agree"}, "in_rev-vdW-DF2": {"move_off_the_site_Å": 0.02, "height_over_the_clean_face's_outermost_atoms_Å": -4.36, "nearest_neighbours_Å": {"Rh": [2.66, 2.66, 2.66, 2.66, 2.66, 2.66, 2.67, 2.67, 2.67, 2.68, 2.68, 2.68]}, "bader_charge_e": 0.68, "largest_move_of_a_film_atom_Å": 0.03, "it_and_its_neighbours_Å": "Si 0.00 0.00 -4.36; Rh 2.66 0.00 -4.34; Rh 1.33 2.30 -4.34; Rh 1.33 -2.30 -4.34; Rh -1.33 2.30 -4.34; Rh -2.66 0.00 -4.34; Rh -1.33 -2.30 -4.34; Rh 0.00 1.53 -2.17; Rh 1.32 -0.77 -2.16; Rh 1.33 0.77 -6.54; Rh -1.33 -0.77 -2.16; Rh -1.34 0.77 -6.54; Rh 0.00 -1.55 -6.54"}}], "run_times": ["rev-vdW-DF2 single points on a crystal at several volumes in VASP, 2 runs (1 to 2 atoms): 361 to 395 s each on 16 vCPUs (AMD EPYC).", "RPBE single points on a crystal at several volumes in VASP, 2 runs (1 to 2 atoms): 23 to 28 s each on 16 vCPUs (AMD EPYC, Intel Xeon).", "BEEF-vdW single points on a crystal at several volumes in VASP, 2 runs (1 to 2 atoms): 242 to 395 s each on 16 vCPUs (AMD EPYC, Intel Xeon).", "r²SCAN+rVV10 single points on a crystal at several volumes in VASP, 2 runs (1 to 2 atoms): 82 to 367 s each on 16 vCPUs (AMD EPYC).", "a search with the learned potential PET-MAD, 4 runs (54 atoms): 54 to 64 s each on 16 vCPUs (AMD EPYC).", "rev-vdW-DF2 relaxation of a slab in VASP, with the learned potential PET-MAD choosing the steps, 5 runs (54 atoms): 1,055 to 1,792 s each on 16 vCPUs (AMD EPYC, Intel Xeon).", "rev-vdW-DF2 single point on a slab in VASP, with Bader's charges by critic2, 4 runs (54 atoms): 817 to 1,159 s each on 16 vCPUs (AMD EPYC).", "RPBE, BEEF-vdW and r²SCAN+rVV10 single points on a slab in VASP, 4 runs (54 atoms): 2,144 to 4,789 s each on 16 vCPUs (AMD EPYC).", "rev-vdW-DF2 test for spin in VASP, 4 runs (54 atoms): 5,025 to 7,492 s each on 16 vCPUs (AMD EPYC, Intel Xeon)."]}